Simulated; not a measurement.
{"formula": "ZrAl3", "space_group": "I4/mmm", "property": "core-level binding energy in X-ray photoemission", "of": {"line": "Al 2p3/2"}, "method": {"name": "HSE06 without the valence electrons' spin–orbit coupling, with a core electron lifted to the Fermi level on one atom in a supercell of 72 atoms, and the valence electrons relaxed (ΔSCF)", "program": "dft", "known_error": "In our tests without moments, this calculation in HSE06 missed 25 measured lines of B to Ti by 0.45 eV on average, mostly on the low side."}, "notes": ["The sites of Al are numbered as the structure lists them, and a value without a site is the mean over its atoms.", "The energies are the calculation's own, with no measured line to set their scale. In the supercell, the DFT code's search for a lower state of the electrons was off. Satellites, vibrations and surfaces are left out."], "caution": "The crystal's structure or ground state is in some doubt; see the notes after the results.", "structure": {"cell": {"a": 4.001, "c": 17.23}, "sites": [["Zr", "4e", 0, 0, 0.1189], ["Al", "4c", 0, 0.5, 0], ["Al", "4d", 0, 0.5, 0.25], ["Al", "4e", 0, 0, 0.3746]], "relaxed_in": "r²SCAN", "starting_structure": "a measured one from the Crystallography Open Database"}, "values": {"binding_energy_from_the_fermi_level_eV": 72.62, "binding_energy_from_the_fermi_level_by_site_eV": {"Al1": 72.57, "Al2": 72.65, "Al3": 72.63}, "counted_from": "the Fermi level"}, "ground_state": {"method": "r²SCAN", "program": "dft", "energy_above_hull_meV_per_atom": 0, "magnetic_order": "none"}, "notes_on_the_results": {"notes": ["The same calculation in plain r²SCAN gives a mean of 74.12 eV. Part of that difference is the core's own, and alike in all of the element's crystals.", "The remaining notes are on the crystal's structure and ground state.", "Only estimates put some other structures of this formula higher, so one may still be lower. They rest on stored DFT results in the DFT code's r²SCAN."]}, "run_times": {"this_property": ["HSE06 single point (8 atoms, 243 k-points): 26 s on 16 vCPUs (AMD EPYC).", "HSE06 ΔSCF core-level binding energy from a ground state and a spin-polarised core-hole run, 3 runs (72 atoms, 3×3×3 k-mesh): 17 to 35 min each on 32 vCPUs (Intel Xeon), summing to 84 min.", "r²SCAN single point (8 atoms, 243 k-points): 4 s on 4 vCPUs (AMD EPYC).", "r²SCAN ΔSCF core-level binding energy from a ground state and a spin-polarised core-hole run, 3 runs (72 atoms, 3×3×3 k-mesh): 42 s to 2.0 min each on 16 vCPUs, summing to 3.6 min.", "Together these used 46 vCPU-hours."]}}